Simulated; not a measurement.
{"formula": "CrAgAl2", "space_group": "P4/mmm", "property": "optical response and colour of a metal", "method": {"name": "r²SCAN", "program": "dft", "known_error": "In our tests on 21 metals, its reflectance near 633 nm missed the measured one by 4 percentage points in the median, but by 19 to 28 in copper, TiN and AuAl₂, and in an earlier test by 38 in VN."}, "notes": ["The spectrum is that of independent particles, without local fields or spin–orbit coupling. The free electrons' damping isn't calculated, but taken as 0.1 eV. The transitions between bands are smeared by 0.1 eV, and their lifetimes, which would smooth peaks and dips, are left out.", "A reflectance is a flat surface's at normal incidence, and the colour is that of its mirror reflection in daylight. They and ε are means over polarisations. The film is free-standing and has that mean ε, and the sunlight is AM1.5G. The sphere is far smaller than the wavelength, and a value for a range is a mean over photon energy. The dip is the lowest clear local minimum from 390 to 750 nm, and its place is only rough.", "r²SCAN puts the filled d bands of Ag too high, so any transitions from them begin too low, in a true metal by some tenths of an eV. These are the figures of the magnetic order that is given, and can change much with that order. The plasma energy and colour can be far off if the moments are false.", "The lowest plasmon is taken as the first energy at which ε₁ rises through zero with an ε₂ under 2, or under 5 if that zero is sharp. The strongest peak of energy loss can lie far higher. Over 8 eV ε₁ often grazes zero, so the plasmon can be many eV wide, and another zero could have counted. Its energy hasn't been tested against measurement.", "The remaining notes are on the crystal's structure and ground state.", "r²SCAN puts the magnetic metals Cr, Fe and Co too low in energy beside many of their compounds, so one that has been made can seem unstable, most of all where that element is among its competing phases.", "r²SCAN can give a metal moments that are too large, or that the real one lacks, and can choose the wrong order."], "structure": {"cell": {"a": 2.929, "c": 7.034}, "sites": [["Cr", "1a", 0, 0, 0], ["Ag", "1b", 0, 0, 0.5], ["Al", "2h", 0.5, 0.5, 0.2256]], "relaxed_in": "r²SCAN", "starting_structure": "a calculated one from the Alexandria database"}, "values": {"unscreened_plasma_energy_of_free_electrons_eV": 4.05, "polarisation_of_plasmon_and_onset": "none, as they are those of the mean ε", "lowest_plasmon_eV": 16.26, "interband_onset_eV": null, "reflectance_percent": {"450 nm": 51, "550 nm": 53, "633 nm": 49, "650 nm": 49}, "permittivity_at_633_nm": {"ε1": 5.7, "ε2": 19}, "dip_in_reflectance": {"wavelength_nm": 700, "reflectance_percent": 48}, "interband_ε2": {"0.5 eV": 62, "0.75 eV": 56, "1 eV": 37, "1.25 eV": 21, "1.5 eV": 16, "2 eV": 20, "3 eV": 15, "5 eV": 8.7}, "colour_CIELAB": {"L*": 77, "a*": -2, "b*": 1, "C*": 3}, "sunlight_absorbed_by_an_opaque_piece_percent": 44, "daylight_through_a_10_nm_film_percent": 22, "width_of_hyperbolic_range_eV": 0.0, "absorption_of_a_small_sphere_in_water_um2_per_um3": {"400 to 700 nm": 14, "700 to 1350 nm": 6.4}, "mean_interband_ε2_from_800_to_2500_nm": 38}, "ground_state": {"method": "r²SCAN", "program": "dft", "energy_above_hull_meV_per_atom": 84, "magnetic_order": "antiferromagnetic"}, "notes_on_the_results": {"notes": ["The free electrons' plasma energy is 4.05 eV (4.1 across c and 4.0 along c). The mean ε₁ first rises through zero at 1.54 eV, but with an ε₂ of 17 that is too damped to count as a plasmon. The lowest zero that is sharp, or has little loss, is the plasmon at 16.26 eV.", "Up to 8 eV, the mean ε₂ of the transitions between bands has local peaks of 68 at 0.6 eV, 21 at 2.2 eV and 16 at 3.7 eV. It is already over 1 at 0.3 eV, the lowest energy that is looked at, so no onset is given. A clear window, in which it stays under 1 just above the plasmon, is looked for only where the plasmon lies under 5 eV.", "Between 0.5 and 5 eV, a small sphere of it in water absorbs with its most prominent peak at 3.24 eV, where its cross-section for each volume is 26 μm² per μm³ and ε is 0.76 + 11i for the polarisation that absorbs most. By 5 eV that cross-section has risen further, to 61. The sphere's plasmon needs ε₁ near −3.5 and a small ε₂.", "From 3.18 eV to 3.81 eV, ε₁ is negative for one polarisation and positive for another, and that is the widest of several such stretches. But to count as hyperbolic it has to be larger in size than ε₂ in both, and no such range is 0.05 eV wide. Within that stretch it comes nearest at 3.66 eV, where ε is 3.2 + 15i across c and −3.4 + 17i along c."]}, "run_times": {"this_property": ["r²SCAN single point with independent-particle optics (8 atoms, 1,728 k-points, 432-point k-mesh for the optics, 88 bands, k·p interpolation between the k-points, spin-polarised): 48 s on 16 vCPUs (AMD EPYC)."]}}